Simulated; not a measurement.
{"formula": "ZnSeO3", "space_group": "Pnma", "property": "dielectric response", "method": {"name": "r²SCAN perturbation theory, at 0 K", "program": "dft", "known_error": "In our tests against measurements, in r²SCAN, electronic permittivities of main-group and closed-shell compounds were typically 4% too high (65 crystals), and static ones under 20 were 4% off (85, mostly measured at room temperature)."}, "notes": ["The indices and the reflectance, at normal incidence, hold well below the gap and above the vibrations, and the polarisability is by Clausius and Mossotti's relation. A single permittivity is a mean over directions, and the single index and the reflectance follow from the mean electronic permittivity. The principal indices are listed lowest first, and the birefringence is their spread.", "Tensors have x along a and y in the plane of a and b, and a Born tensor is that of the atom at its site's listed position, with a row for each direction of the field. An element's sites are numbered in the structure's order.", "The listed frequencies are harmonic, at Γ and transverse, with each degenerate set given once. Stability away from Γ wasn't calculated.", "The remaining notes are on the crystal's structure and ground state.", "A real form can lie above another if it is made at high pressure or temperature. DFT can also misrank two forms, as r²SCAN puts rutile above anatase, and hcp Co above bcc.", "The gap in r²SCAN is typically 20 to 30% too narrow, by our tests."], "caution": "The crystal's structure or ground state is in some doubt; see the notes after the results.", "structure": {"cell": {"a": 5.929, "b": 7.661, "c": 5.046}, "sites": [["Zn", "4a", 0, 0, 0], ["Se", "4c", 0.0271, 0.25, 0.484], ["O", "4c", 0.0743, 0.25, 0.8203], ["O", "8d", 0.1878, 0.0777, 0.3679]], "relaxed_in": "r²SCAN", "starting_structure": "a calculated one from the Materials Project"}, "values": {"static_permittivity": 15.4, "electronic_permittivity": 4.17, "ionic_permittivity": 11.2, "refractive_index": 2.04, "principal_refractive_indices": [1.954, 2.07, 2.099], "birefringence": 0.145, "reflectance_below_the_gap": 0.117, "electronic_polarisability_Å3_per_formula_unit": 7.03, "static_permittivity_tensor": [[9.57, 0, 0], [0, 16.0, 0], [0, 0, 20.7]], "electronic_permittivity_tensor": [[3.82, 0, 0], [0, 4.41, 0], [0, 0, 4.28]], "born_charges_e": [{"site": "Zn", "mean": 2.6, "tensor": [[2.57, 0.13, -0.11], [-0.18, 2.56, 0.31], [0.21, -0.41, 2.67]]}, {"site": "Se", "mean": 3.09, "tensor": [[2.27, 0, -0.47], [0, 3.65, 0], [-0.45, 0, 3.36]]}, {"site": "O1", "mean": -1.88, "tensor": [[-1.17, 0, 0.21], [0, -1.63, 0], [-0.35, 0, -2.85]]}, {"site": "O2", "mean": -1.9, "tensor": [[-1.83, 0.23, 0.02], [0.82, -2.29, -0.35], [0.27, -0.49, -1.59]]}], "infrared_active_frequencies_cm-1": [89, 97, 97, 124, 152, 161, 165, 166, 196, 217, 228, 247, 285, 291, 308, 360, 379, 449, 454, 464, 646, 672, 686, 757, 785], "permittivity_that_each_adds": [0.25, 0.02, 2.63, 0.09, 0.41, 2.75, 0.55, 1.48, 0.24, 0.27, 0.07, 0.12, 0.05, 0.2, 0.16, 0.12, 0.11, 0.23, 0.34, 0.14, 0.48, 0.4, 0.01, 0.11, 0.0], "other_optical_frequencies_cm-1": [98, 116, 132, 136, 140, 152, 163, 171, 185, 200, 207, 234, 236, 269, 282, 298, 307, 374, 394, 396, 402, 406, 406, 433, 491, 642, 652, 670, 679, 741, 750, 752], "highest_polar_longitudinal_frequency_cm-1": 798}, "ground_state": {"method": "r²SCAN", "program": "dft", "energy_above_hull_meV_per_atom": 44, "magnetic_order": "none"}, "notes_on_the_results": {"notes": ["Of the 11.2 that the ions add to the mean permittivity, 2.75 comes from the vibration at 161 cm⁻¹ (kinetic energy 58% Zn and 35% O), 2.63 from that at 97 cm⁻¹ (57% Zn, 28% Se and 15% O) and 1.48 from that at 166 cm⁻¹ (75% Zn, 13% O and 12% Se). The lowest vibration that adds 0.1 or more is at 89 cm⁻¹ (76% Zn and 21% Se), and adds 0.25. The polar vibrations' mean frequency, weighted by what each adds and taken over inverse squares, is 143 cm⁻¹.", "The lowest optical vibration's kinetic energy is 76% Zn and 21% Se, and the highest one's 89% O and 11% Se.", "The structure's symmetry forbids piezoelectricity.", "The remaining notes are on the crystal's structure and ground state.", "The crystal lies 44 meV per atom above another structure of this formula, a measured one (COD 9017370) in space group Pbca."]}, "run_times": {"this_property": ["r²SCAN DFPT Γ-point phonons, permittivity and Born charges with their ground state (20 atoms, 54 k-points, further k-points of its own for the field's response): 56 s on 16 vCPUs (AMD EPYC)."]}}